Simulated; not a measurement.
{"formula": "C28H28N2O8", "space_group": "P-1", "property": "orbital make-up of the electronic states", "method": {"name": "r²SCAN+rVV10, with Löwdin's projections of the states", "program": "our DFT code", "known_error": "In our tests on 61 crystals, our DFT code and VASP agreed within 0.05 eV on a centre and 1 point on a share nine times in ten, but another choice of orbitals often changes a share by 10 to 60% of itself, and typically moves a centre by 0.1 eV, or by 0.3 for an early metal's d and 0.7 for a metal's p."}, "notes": ["Our DFT code projects the states on free atoms' orbitals, made orthogonal by Löwdin's method, and our own script averages over energy, so counts and shares are approximate.", "A shell's centre is the mean energy of the middle 80% of its filled states, over all its element's atoms, and its marks are the means around their 10% and 90% points. Its count includes its share of the bonds, so a formally empty shell has one too.", "What a shell has below the lowest energy that is counted, as in the 2s bands of N, O and F, is left out, so its count can be short.", "Energies are from the valence-band top, and states are counted down to −12 eV. A shell may have gaps between its marks, so its centre is a mean and needn't be a level. Weight in a distant band can pull a mark far out, and the centre too.", "The shares of the highest filled and the lowest empty state are means over any states that are degenerate with them. Those within 0.3 eV can differ, since a flatter band nearby can outweigh that state.", "The rest of the states lies in shells that aren't named, such as most elements' outer s, or in no orbital, as between the atoms.", "The remaining notes are on the crystal's structure and ground state.", "In a crystal of molecules, the gap in r²SCAN+rVV10 was typically 35 to 45% narrower than by G₀W₀ in our tests."], "values": {"filled_shells": {"C 2p": {"electrons_per_atom": 2.7, "centre_eV": -4.66, "lower_mark_eV": -8.9, "upper_mark_eV": -1.0}, "H 1s": {"electrons_per_atom": 0.7, "centre_eV": -5.17, "lower_mark_eV": -9.1, "upper_mark_eV": -2.4}, "O 2p": {"electrons_per_atom": 4.6, "centre_eV": -3.29, "lower_mark_eV": -7.3, "upper_mark_eV": -0.5}, "N 2p": {"electrons_per_atom": 2.8, "centre_eV": -3.98, "lower_mark_eV": -7.1, "upper_mark_eV": -0.1}}, "shares_within_0.3_eV_of_the_valence_band_top_percent": {"O 2p": 45, "N 2p": 25, "C 2p": 20, "H 1s": 8, "the rest": 2}, "shares_within_0.3_eV_of_the_conduction_band_bottom_percent": {"C 2p": 74, "O 2p": 22, "the rest": 4}, "shares_of_the_highest_filled_state_percent": {"O 2p": 37, "N 2p": 34, "C 2p": 16, "H 1s": 11, "the rest": 2}, "shares_of_the_lowest_empty_state_percent": {"C 2p": 74, "O 2p": 22, "H 1s": 1, "the rest": 4}}, "structure": {"cell": {"a": 5.784, "b": 8.511, "c": 12.641, "alpha": 91.36, "beta": 101.54, "gamma": 95.32}, "sites": [["C", "2i", -0.0186, 0.0901, 0.3363], ["C", "2i", 0.0578, 0.7724, 0.3518], ["C", "2i", 0.1324, 0.3109, 0.9595], ["C", "2i", 0.1002, 0.6042, 0.3517], ["C", "2i", 0.1678, 0.1847, 0.6936], ["C", "2i", 0.2054, 0.0265, 0.7002], ["C", "2i", 0.1716, 0.7337, 0.934], ["C", "2i", 0.2052, 0.0479, 0.3818], ["C", "2i", 0.22, 0.8818, 0.1036], ["C", "2i", 0.2433, 0.8899, 0.3904], ["C", "2i", 0.3159, 0.5566, 0.4259], ["C", "2i", 0.3502, 0.597, 0.5357], ["C", "2i", 0.4522, 0.4235, 0.2716], ["C", "2i", 0.4684, 0.4592, 0.3896], ["H", "2i", 0.0467, 0.7862, 0.6729], ["H", "2i", 0.094, 0.3746, 0.8849], ["H", "2i", 0.0572, 0.647, 0.8763], ["H", "2i", 0.0984, 0.9556, 0.1322], ["H", "2i", 0.2129, 0.3931, 0.0271], ["H", "2i", 0.2575, 0.2255, 0.9506], ["H", "2i", 0.2304, 0.6701, 0.5646], ["H", "2i", 0.3098, 0.2765, 0.7245], ["H", "2i", 0.379, -0.0078, 0.735], ["H", "2i", 0.3077, 0.8171, 0.1714], ["H", "2i", 0.3512, 0.1383, 0.4079], ["H", "2i", 0.3518, 0.9548, 0.0713], ["H", "2i", 0.4195, 0.8576, 0.4231], ["H", "2i", 0.4469, 0.7359, 0.8221], ["O", "2i", 0.0385, 0.4976, 0.7033], ["O", "2i", 0.3666, 0.7929, 0.918], ["O", "2i", 0.3922, 0.5184, 0.203], ["O", "2i", 0.4853, 0.7174, 0.7463], ["N", "2i", 0.0857, 0.7702, 0.02]], "relaxed_in": "r²SCAN+rVV10", "starting_structure": "a measured one from the Crystallography Open Database"}, "ground_state": {"method": "r²SCAN+rVV10", "program": "our DFT code", "energy_above_hull_meV_per_atom": 187, "magnetic_order": "none"}, "notes_on_the_results": {"notes": ["The remaining notes are on the crystal's structure and ground state.", "Its volume ends 9% smaller than in the measured structure from which it began. The calculation leaves out thermal and zero-point expansion."]}, "run_times": {"this_property": ["Our DFT code, r²SCAN+rVV10 single point with density of states (66 atoms, 45 k-points, 350-point k-mesh for the density of states): 3.5 min on 16 vCPUs (Intel Xeon)."]}}